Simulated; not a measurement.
{"step": "Ti(CH3CH(CH2)CH3)(CH3)Cl2* + H* → Ti(CH3)Cl2* + CH3CH(CH3)CH3*", "abbreviations": {"CH3CH(CH2)CH3": "isobutyl, C4H9"}, "face": "γ-TiAl(110)", "about": "Part of a network of reactions for the thermal atomic layer deposition of TiAl on itself. The slab was cut from the crystal at rev-vdW-DF2's lattice (a = 2.808, c = 4.064 Å), and is 8.4 Å thick, with its lowest 57% of atoms held and Al outermost. Its indices are those of the usual four-atom cell, whose a is √2 times that one. In rev-vdW-DF2 it had the lowest surface energy, by only 1 to 3%, of 8 endings of 5 low-index faces that aren't polar, each in its smallest cell, at chemical potentials midway between those of the film's equilibria with its two neighbouring solids. In rev-vdW-DF2's tests of this slab with Cl, CO and an adatom, a finer k-mesh than the energies' moved an energy of adsorption by up to 0.02 eV (1.3%), a wider cell (where the site was the same) by 0.02 eV (1.4%), and more held layers by 0.09 eV (6.0%), where the percentages are of those energies' mean size. The film is taken to be this form of the crystal, though it may grow in another, or be amorphous. The clean slab has no moment in rev-vdW-DF2, but r²SCAN+rVV10 has a magnetic state that is 5 meV an atom lower, which isn't used.", "method": "Plane-wave PAW DFT in our DFT code. rev-vdW-DF2 made the structures and vibrations, from starts that learned potentials proposed, and r²SCAN+rVV10, optB88-vdW and RPBE are single points on those structures. optB88-vdW is close kin to rev-vdW-DF2, so their agreement shows little, and RPBE has no dispersion, so it binds large fragments too weakly. A star marks what is adsorbed. Each fragment is alone in its cell on a clean face, where a film that grows is crowded and rough. Energies are electronic, with no zero-point energy unless they say so. The slab is Al48Ti36, with its lowest 48 atoms held, in a cell of 1.37 nm² by 27.5 Å, with a dipole correction. Its k-mesh is 2×2 shifted for structures and 3×3 for energies, which are extrapolated from a Gaussian smearing of 0.2 eV. Each energy had a search for lower electronic states. rev-vdW-DF2's also tested for a magnet, and the other methods have spin only where it found one. Wavenumbers are with the slab held still, so by the reduced mass the stretch of a bond to one of its atoms is too low, by up to about half where that atom is much the lighter. Reactants and products are each at their lowest found, and apart, from runs that aren't among those timed here. Atoms count as bonded within 1.22 times the sum of their covalent radii plus 0.1 Å, and hollows of different stacking aren't told apart.", "search": "The learned potential PET-MAD began 18 scans and 40 guesses with the bonds half made, and refined the lowest, which it also tried at 24 other places. Another learned potential climbed from 32 copies of the lowest tops. DFT tried 4 of the lowest paths, and a lower one may exist. Moves between sites and conformers are taken to be faster than the step. One calculator jumped between all these structures, which is the likely cause of any warning on its trajectory's energy.", "known_errors": ["Against 15 barriers of small molecules on Ru, Rh, Ir and NiAl, derived from measurements (three are those of functionals that match molecular beams, one of them RPBE), the mean absolute error was 0.41 eV (46% of the mean size) in rev-vdW-DF2, 0.50 (55%) in r²SCAN+rVV10, 0.35 (39%) in optB88-vdW and 0.16 (18%) in RPBE. On average rev-vdW-DF2 put the 7 from the gas 0.56 eV (77%) too low, the 5 splittings on the surface 0.29 eV (31%) too low and the 3 recombinations 0.28 eV (22%) too high. In rev-vdW-DF2, 29 differences between them of over 0.2 eV (0.87 on average) were 58% off, and 86% had the right sign. So rev-vdW-DF2 missed our pass mark (0.2 eV and 25%, with differences under 50% off and 85% right in sign). RPBE met it. Trends between faces are barely tested. No measured case had a halogen, a precursor or a large ligand, or was on Mo or a silicide.", "In all 26 whole reactions that were checked against tabulated enthalpies (of metal halides, carbonyls and RuO₄), all four methods put the way from the gaseous precursor to the film too far uphill, by a mean 1.6 to 1.9 eV a molecule (47% to 57% of the mean size). Their spread doesn't show this error, and how it's shared among the steps is unknown.", "A random 162 steps were searched again on PET-MAD alone, about three times as hard and from another seed. In rev-vdW-DF2 its top was over 0.1 eV lower (about 14% of a typical barrier) in 24, and that much higher in 11. Only 10 of the lower ones were converged saddles that lead to the products, and those were at most 0.5 eV lower.", "As a test of the program alone, VASP made r²SCAN+rVV10 single points on the same structures for 1099 steps of smaller fragments without spin. Its barriers differed from our DFT code's by a mean 0.004 eV (0.6% of their mean size), and by at most 0.03."], "outcome": "The top is a saddle that was converged on DFT's forces, with a negative curvature along its mode. DFT relaxations from its two sides gave the structures before and after it. Those could stop at 0.05 eV/Å, so either may be a shelf and no true minimum.", "top_above_the_reactants_eV": {"rev-vdW-DF2": 1.37, "r²SCAN+rVV10": 1.44, "optB88-vdW": 1.35, "RPBE": 1.14, "range": "0.30 eV, 23% of their mean size (0.09 eV without RPBE)"}, "reaction_energy_eV": {"rev-vdW-DF2": 0.08, "r²SCAN+rVV10": 0.17, "optB88-vdW": 0.06, "RPBE": -0.52, "range": "0.69 eV, 333% of their mean size (0.11 eV without RPBE)", "signs": "differ, but only by RPBE's"}, "rates": {"about": "By transition-state theory, at kT/h over the highest in free energy of the top and the two sides, with no tunnelling, diffusion or count of equivalent paths. Where two fragments meet, a constant is per site, and is to be multiplied by both coverages. The adsorbate's atoms vibrate harmonically on a rigid slab, with imaginary modes and those under 50 cm⁻¹ raised to that, which understates the entropy of what is loosely bound.", "°C": [200, 300, 400], "forward": {"rev-vdW-DF2_zero_point_change_to_the_top_eV": -0.04, "rev-vdW-DF2_prefactor_over_the_top_at_300_°C_per_s": "3.6e+13", "log10_rate_constant_per_s": {"rev-vdW-DF2": [-0.7, 1.9, 3.7], "r²SCAN+rVV10": [-1.4, 1.3, 3.1], "optB88-vdW": [-0.5, 2.0, 3.8], "RPBE": [1.7, 3.9, 5.4], "range": [3.1, 2.6, 2.3], "range_without_RPBE": [0.9, 0.7, 0.7]}}, "backward": {"rev-vdW-DF2_zero_point_change_to_the_top_eV": -0.14, "rev-vdW-DF2_prefactor_over_the_top_at_300_°C_per_s": "1.1e+11", "log10_rate_constant_per_s": {"rev-vdW-DF2": [-1.3, 0.9, 2.4], "r²SCAN+rVV10": [-1.0, 1.1, 2.6], "optB88-vdW": [-1.2, 0.9, 2.4], "RPBE": [-5.2, -2.4, -0.4], "range": [4.2, 3.5, 3.0], "range_without_RPBE": [0.3, 0.2, 0.2]}}}, "in_rev-vdW-DF2": {"apart": {"Ti(CH3CH(CH2)CH3)(CH3)Cl2*": "Ti to 4 Al and 1 Ti; C to 1 Al (×2); Cl to 1 Al (×2)", "H*": "H to 1 Al and 2 Ti", "Ti(CH3)Cl2*": "Ti to 4 Al and 1 Ti; C to 1 Al; Cl to 1 Al (×2)", "CH3CH(CH3)CH3*": "no bond to the slab"}, "along_the_path": {"before": {"eV_against_the_top_on_the_structures_mesh": -0.14, "parting_Ti1–C2_Å": 2.2, "forming_C2–H21_Å": 2.12, "bonded": "Ti to 4 Al and 1 Ti; C to 1 Al; Cl to 1 Al (×2); H to 1 Al"}, "top": {"eV_against_the_top_on_the_structures_mesh": 0.0, "parting_Ti1–C2_Å": 2.35, "forming_C2–H21_Å": 1.66, "bonded": "Ti to 4 Al and 1 Ti; C to 1 Al; Cl to 1 Al (×2); H to 1 Al"}, "after": {"eV_against_the_top_on_the_structures_mesh": -1.32, "parting_Ti1–C2_Å": 4.45, "forming_C2–H21_Å": 1.1, "bonded": "Ti to 4 Al and 1 Ti; C to 1 Al; Cl to 1 Al (×2)"}}, "at_the_top": {"bonds_to_the_slab_Å": {"Ti1–Al(s)": [2.72, 2.79, 3.0, 3.14], "Ti1–Ti(s)": [2.9], "C15–Al(s)": [2.11], "Cl19–Al(s)": [2.31], "Cl20–Al(s)": [2.35], "H21–Al(s)": [1.84]}, "own_bonds_Å": {"Ti1–C2": 2.35, "C2–C5": 1.53, "C5–C7": 1.53, "C5–C11": 1.53, "Ti1–C15": 2.42, "Ti1–Cl19": 2.53, "Ti1–Cl20": 2.53, "Ti1–H21": 1.8}, "bader_charge_e": -1.7, "bader_charges_e": {"Ti1": 1.31, "C2": -0.25, "C5": 0.08, "C7": 0.01, "C11": 0.03, "C15": -0.72, "Cl19": -0.79, "Cl20": -0.79}, "work_function_eV": {"clean": 4.29, "with_it": 4.36}, "d_band_centre_of_the_bonded_atoms_when_clean_eV": 1.13, "largest_move_of_a_slab_atom_Å": 0.21, "wavenumbers_cm-1": "640i 33 41 68 79 89 106 122 142 151 164 176 198 228 237 241 249 260 281 290 303 386 395 404 491 538 614 646 796 824 896 936 938 990 1034 1113 1158 1173 1200 1291 1299 1344 1358 1363 1389 1403 1432 1436 1447 1454 1508 2845 2892 2907 2916 2928 2961 2974 2984 2988 2992 3002 3008", "structure_Å": "Ti1 0.00 0.00 1.63; C2 0.96 1.18 3.42; H3 1.89 0.73 3.78; H4 0.12 0.76 4.02; C5 1.00 2.70 3.48; H6 0.47 3.11 2.60; C7 2.45 3.20 3.43; H8 2.99 2.79 2.56; H9 3.00 2.88 4.33; H10 2.50 4.30 3.37; C11 0.29 3.24 4.73; H12 0.32 4.34 4.75; H13 0.78 2.87 5.64; H14 -0.76 2.93 4.75; C15 1.60 -1.69 2.30; H16 1.34 -2.75 2.42; H17 1.10 -1.19 3.15; H18 2.68 -1.55 2.50; Cl19 -1.93 1.45 2.37; Cl20 -1.56 -1.83 2.41; H21 1.46 1.03 1.85; Ti(s) -0.25 -0.21 -1.26; Al(s) 1.87 1.18 0.06; Al(s) -2.30 1.17 0.11; Al(s) 1.77 -1.61 0.20; Al(s) -2.23 -1.66 0.16"}}, "doubts": ["Some of these results are doubtful; see the notes after them."], "notes_on_the_results": {"doubts": ["Ti(CH3)Cl2* has a moment, but r²SCAN+rVV10 would make the whole slab a magnet. So that method ran without spin, and its energy includes rev-vdW-DF2's change with spin, of -0.01 eV.", "Ti(CH3)Cl2* has a moment in RPBE that differs from rev-vdW-DF2's by over 2 μB, so that energy may include the slab's own magnetism."]}, "run_times": ["a search for a fragment's poses with the learned potential PET-MAD (104 atoms): 1,371 s on 16 vCPUs (Intel Xeon).", "a search for a step's saddles with the learned potential PET-MAD (105 atoms): 2,019 s on 16 vCPUs (AMD EPYC).", "rev-vdW-DF2 search for a saddle and its ends in our DFT code, with the learned potential PET-MAD choosing the steps, 2 runs (105 atoms): 788 to 1,217 s each on 16 vCPUs (AMD EPYC).", "rev-vdW-DF2 relaxation of a slab in our DFT code (84 atoms): 24 s on 16 vCPUs (AMD EPYC).", "rev-vdW-DF2 single point on a slab in our DFT code, with a search for lower electronic states, 3 runs (84 to 105 atoms): 22 to 321 s each on 16 vCPUs (AMD EPYC).", "r²SCAN+rVV10 single point on a slab in our DFT code, with a search for lower electronic states, 2 runs (84 to 105 atoms): 122 to 166 s each on 16 vCPUs (AMD EPYC).", "optB88-vdW single point on a slab in our DFT code, with a search for lower electronic states, 2 runs (84 to 105 atoms): 37 to 204 s each on 16 vCPUs (AMD EPYC, Intel Xeon).", "RPBE single point on a slab in our DFT code, with a search for lower electronic states, 2 runs (84 to 105 atoms): 27 to 42 s each on 16 vCPUs (AMD EPYC).", "searches for saddles and their ends with a learned potential, and not DFT (105 atoms): 38 s on one shared H100.", "rev-vdW-DF2 force constants of an adsorbate by finite differences in our DFT code, 4 runs (105 atoms): 510 to 942 s each on 16 vCPUs (AMD EPYC, Intel Xeon)."]}